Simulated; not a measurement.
{"formula": "Fe2Ir3Zn", "space_group": "P4/mmm", "property": "Mössbauer parameters", "of": {"nucleus": "193Ir"}, "method": {"name": "r²SCAN", "program": "dft", "known_error": "These runs use the DFT code's usual PAW data, as the ground state did."}, "notes": ["The hyperfine field rests on the calculated magnetic order, leaves out its orbital and dipolar parts, which can be as large, and isn't given as a value. It has hardly been tested at this nucleus, and may be several times off.", "Spin–orbit coupling is left out, which can move the gradients at and beside Ir. In our tests it moved some heavy elements' by next to nothing, and Bi's in Bi₂Se₃ by over half.", "The gradients are those of the magnetic state, whose order, uneven filling of the orbitals or slight distortion can give a site a gradient or an asymmetry that the structure's symmetry forbids.", "The remaining notes are on the crystal's structure and ground state.", "r²SCAN puts the magnetic metals Cr, Fe and Co too low in energy beside many of their compounds, so one that has been made can seem unstable, most of all where that element is among its competing phases.", "The magnetic orders were compared without spin–orbit coupling, which is strong on Ir, and can change which is lowest.", "r²SCAN can give a metal moments that are too large, or that the real one lacks, and can choose the wrong order."], "caution": "The crystal's structure or ground state is in some doubt; see the notes after the results.", "values": {"sites": {"Ir1": {"isomer_shift_mm_per_s": -0.21, "quadrupole_splitting_mm_per_s": -0.26, "Vzz_1e21_V_per_m2": -1.71, "asymmetry": 0, "Vzz_axis": "along c", "contact_hyperfine_field_T": null}, "Ir2": {"isomer_shift_mm_per_s": -0.57, "quadrupole_splitting_mm_per_s": -0.52, "Vzz_1e21_V_per_m2": -3.39, "asymmetry": 0, "Vzz_axis": "along c", "contact_hyperfine_field_T": null}}, "mean_isomer_shift_mm_per_s": -0.45}, "structure": {"cell": {"a": 3.015, "c": 8.966}, "sites": [["Fe", "2g", 0, 0, 0.17], ["Ir", "1c", 0.5, 0.5, 0], ["Ir", "2h", 0.5, 0.5, 0.3292], ["Zn", "1b", 0, 0, 0.5]], "relaxed_in": "r²SCAN", "starting_structure": "a calculated one from the Alexandria database"}, "ground_state": {"method": "r²SCAN", "program": "dft", "energy_above_hull_meV_per_atom": 20, "magnetic_order": "ferromagnetic"}, "notes_on_the_results": {"notes": ["The parameters are for atoms at rest. Velocities are for the γ ray of 73 keV. The splitting has the sign of eQVzz, for the ground level's tabulated quadrupole moment Q of +751 mb (Stone, IAEA, INDC(NDS)-0833, 2021). A site's number counts its element's sites in the structure's order.", "At Ir1 the calculation gives a contact hyperfine field of −168.7 T, counted as positive along the crystal's net spin moment.", "At Ir2 the calculation gives a contact hyperfine field of −109.5 T, counted as positive along the crystal's net spin moment.", "By Löwdin's projections in the DFT code, Ir1's d orbitals hold 8.15 electrons, and dxy + dx²−y² − (dxz + dyz)/2 − dz² is +0.02, with z along the axis of Vzz; Ir2's d orbitals hold 8.29 electrons, and dxy + dx²−y² − (dxz + dyz)/2 − dz² is −0.02, with z along the axis of Vzz. These counts move charge from anions to cations, so they compare only between sites with like neighbours, and to about 0.03 electron. A positive imbalance makes Vzz more positive, but uneven p orbitals, which aren't counted, often outweigh it.", "The isomer shift is against Ir metal, from the density at the nucleus by a straight line that is fitted to the measured shifts of 7 sites. So few sites make the known error itself unsure, and five of them are complex ions, which we calculated in salts of our own choice.", "The remaining notes are on the crystal's structure and ground state.", "The crystal's relaxation moved far from the starting structure."]}, "run_times": {"this_property": ["r²SCAN single point with electric field gradients (6 atoms, 4,704 k-points, spin-polarised): 2.4 min on 4 vCPUs (Intel Xeon).", "r²SCAN single point with electric field gradients on a coarser k-mesh as a check, 3 runs (6 atoms, 2,250 k-points, spin-polarised): 47 s to 2.2 min each on 4 vCPUs (Intel Xeon), summing to 4.0 min.", "r²SCAN search for the lowest filling of the orbitals with electric field gradients on a coarser k-mesh as a check (6 atoms, 2,250 k-points, spin-polarised): 5.0 min on 4 vCPUs (Intel Xeon).", "r²SCAN single point (6 atoms, 1,024 k-points, spin-polarised): 40 s on 4 vCPUs (AMD EPYC).", "Together these used 48 vCPU-minutes."]}}